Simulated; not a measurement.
{"title": "Diffusion of Ag through Os, by vacancies", "series": ["Ag in elemental metals, on the host's site", "Guests in Os, on the host's site"], "method": "Plane-wave PAW DFT in our DFT code, in a neutral periodic cell of the ideal crystal, of fixed size, at 0 K, with no zero-point energy or spin–orbit coupling. The learned potential PET-OMat-S 1.0 proposed starting structures, and gives none of the values. r²SCAN relaxed them with quicker settings: a 3×3×2 k-mesh, a smearing of 0.2 eV, coarser grids, larger cores for a host's late metals, and plane waves that fade out around 390 eV. r²SCAN's energies are single points at those structures, on a 6×6×5 mesh (interpolated from a coarser one) with that cutoff at 570 eV and a search for lower electronic and magnetic states, and are extrapolated from a smearing of 0.1 eV to none. PBEsol, RPBE and optB86b-vdW gave single points on the coarse mesh, with spin only where r²SCAN has moments and with those structures stretched to each one's own lattice, and take r²SCAN's correction for the mesh.", "search": "The potential found 7 forms and tried 32 paths between them. r²SCAN then made 8 relaxations, screened the saddles that could matter by single points, and made 8 climbing-image elastic bands, from bent starts. No saddle's vibrations were calculated. The search allows one vacancy, within 4.9 Å of the guest, and at most one host atom on a wrong site, so it leaves out clusters of vacancies. This is diffusion through the perfect lattice, while in a real film grain boundaries are often much faster.", "definitions": "The migration barrier is the highest saddle of the lowest path found on which the guest can travel without end, over the defect's lowest form. The pair has to travel as a whole, so the vacancy must also get round the guest, or leave it and come back. A binding energy is positive where the two attract. The activation energies are the highest saddle over the lone guest on its site, with and without the cost of making the vacancy, and hold at low temperature while few guests are paired. But where a vacancy costs less than the binding energy, most guests on these sites are paired in equilibrium, so the one with equilibrium vacancies counts from the pair, and equals the migration barrier. Clusters aren't allowed for. A guest that prefers another sort of site has to pay that difference too. A removed host atom joins the host. A relaxation volume is by how much the defect would swell the crystal at a fixed shape (which the bulk modulus also assumes), and directions are on the conventional cell's three axes.", "known_errors": "Against measurements, the main method's activation energies were 7% off on average (0.23 eV, and at worst 32% too low, for Pt in Pt) for self-diffusion in 9 metals, and 6% off on average (0.22 eV, and at worst 17% too high, for Al in Zr) for 14 solutes in Ni, W, Ti and Zr. Differences between guests in one host were off by 0.28 eV, which is 74% of their mean size, and 10 of the 11 over 0.3 eV had the right sign. That misses our mark for the differences. The barrier wasn't checked apart from the other terms. In tests, a final mesh 1.6 times as dense moved 9 barriers by 0.01 eV on average (0.4% of their size, and 0.03 eV at most), and 21 vacancies' formation energies by 0.03 eV on average (1.4% of their size, and 0.13 eV at most). Cells of twice the size moved 14 barriers by 0.09 eV on average (3.0% of their size, and 0.39 eV at most), and 12 vacancies' formation energies by 0.07 eV on average (2.3% of their size, and 0.29 eV at most). VASP in our DFT code's place moved 7 barriers by 0.01 eV on average (0.3% of their size, and 0.02 eV at most), and 4 vacancies' formation energies by 0.01 eV on average (0.3% of their size, and 0.02 eV at most). The search can miss a lower path or form. Of 53 routes that a test searched again, twice as hard and with other potentials, 4 ended with a saddle or a resting form over 0.1 eV lower, and 2 with one that much higher, by up to 23% of the barrier. Binding energies are less sure in proportion. The denser mesh moved 7 of them by 0.03 eV on average (9% of their size, and 0.06 eV at most), and the larger cells moved 10 by 0.04 eV (10%, and 0.14 eV at most).", "host": {"name": "Os", "structure": "hexagonal close-packed", "space_group": "P6_3/mmc (194)", "r²SCAN lattice constants, Å": [2.738, 2.738, 4.318], "r²SCAN bulk modulus, GPa": 427, "supercell": "96 sites, at least 10.95 Å from their images"}, "values": {"migration barrier, eV": {"r²SCAN": 3.16, "PBEsol": 3.22, "RPBE": 2.94, "optB86b-vdW": 3.05}, "vacancy's formation energy, eV": {"r²SCAN": 3.27, "PBEsol": 3.48, "RPBE": 3.08, "optB86b-vdW": 3.31}, "activation energy with equilibrium vacancies, eV": {"r²SCAN": 5.88, "PBEsol": 6.16, "RPBE": 5.48, "optB86b-vdW": 5.83}, "binding energy of the lowest pair, eV": {"r²SCAN": 0.56, "PBEsol": 0.55, "RPBE": 0.53, "optB86b-vdW": 0.52}, "activation energy at a fixed concentration of vacancies, eV": {"r²SCAN": 2.61, "PBEsol": 2.68, "RPBE": 2.41, "optB86b-vdW": 2.53}, "r²SCAN binding energy of a pair 4.71 Å apart, partly with the quicker settings, eV": 0.06, "the path's highest hop that moves the guest": {"in which": "the guest moves 2.53 Å", "its top over the lowest pair, eV": {"r²SCAN": 1.54, "PBEsol": 1.63, "RPBE": 1.44, "optB86b-vdW": 1.53}}, "directions": "That barrier is for travel within the (0 0 1) plane or any equivalent. A vacancy that goes further than 4.9 Å from the guest wasn't tried, and might open more directions at that barrier.", "migration barrier in all three dimensions (an upper bound), eV": {"r²SCAN": 3.34, "PBEsol": 3.4, "RPBE": 3.12, "optB86b-vdW": 3.21}, "agreement": "r²SCAN, PBEsol, RPBE and optB86b-vdW put the migration barrier from 2.94 to 3.22 eV, a spread of 9% of r²SCAN's value."}, "rates": {"about": "Each is log₁₀ of a rate in s⁻¹, as ν exp(−E/kT) with that functional's energy. ν is 3.4 THz, the frequency in a sine-shaped well of the limiting hop's r²SCAN height, length and mass. That leaves out the entropy and the number of equivalent hops, which can add two or more decades, and an error of 0.1 eV is 0.75 decades at 400 °C.", "one pair's passages over the highest saddle": {"100 °C": {"r²SCAN": -30.2, "PBEsol": -31.0, "RPBE": -27.1, "optB86b-vdW": -28.7}, "400 °C": {"r²SCAN": -11.1, "PBEsol": -11.6, "RPBE": -9.5, "optB86b-vdW": -10.3}, "800 °C": {"r²SCAN": -2.3, "PBEsol": -2.6, "RPBE": -1.3, "optB86b-vdW": -1.8}}, "one guest atom's, with equilibrium vacancies": {"100 °C": {"r²SCAN": -66.9, "PBEsol": -70.6, "RPBE": -61.6, "optB86b-vdW": -66.3}, "400 °C": {"r²SCAN": -31.5, "PBEsol": -33.6, "RPBE": -28.5, "optB86b-vdW": -31.2}, "800 °C": {"r²SCAN": -15.1, "PBEsol": -16.4, "RPBE": -13.2, "optB86b-vdW": -14.9}}}, "the lowest form, in r²SCAN": {"form": "The guest is on a site of Os, 0.1 Å from its centre. Empty site: Os (2.6 Å from the guest).", "guest's nearest atoms' distances, Å": {"Os": [2.68, 2.68, 2.72, 2.72, 2.75, 2.76, 2.76, 2.8, 2.8, 2.81, 2.81]}, "guest's Bader charge, e": 0.0, "guest's Bader volume, Å³": 14.0, "guest's moment, μB": 0.0, "relaxation volume, Å³": -1.9, "atoms around the guest (x y z from it, Å)": "Os -0.06 1.63 2.13; Os -1.44 -0.76 2.13; Os 2.72 0.00 -0.09; Os 1.36 -2.35 -0.09; Os 1.33 -0.77 -2.28; Os 1.33 2.42 -0.06; Os -1.43 -2.36 -0.06; Os -0.05 1.61 -2.28; Os -1.43 -0.76 -2.28; Os -1.43 2.42 -0.08; Os -2.81 0.02 -0.08"}, "the highest saddle, in r²SCAN": {"on a hop in which": "an atom of Os moves 2.67 Å", "that atom's nearest atoms' distances, Å": {"Os": [2.42, 2.46, 2.47, 2.56, 2.83, 2.83, 2.86, 2.86]}, "guest's nearest atoms' distances, Å": {"Os": [2.69, 2.69, 2.73, 2.73, 2.73, 2.74, 2.77, 2.77, 2.81, 2.83, 2.84]}, "guest's Bader charge, e": -0.01, "guest's Bader volume, Å³": 13.9, "guest's moment, μB": 0.0, "relaxation volume, Å³": 1.7, "atoms around the guest (x y z from it, Å)": "Os 1.28 -0.80 2.23; Os 1.28 -0.80 -2.23; Os -0.12 1.61 2.20; Os -0.12 1.61 -2.20; Os 1.25 -2.43 0.00; Os 1.25 2.44 0.00; Os -1.49 -0.77 -2.20; Os -1.49 -0.77 2.20; Os -1.50 -2.38 0.00; Os -1.51 2.40 0.00; Os -2.84 0.01 0.00"}, "path": {"about": "Energies here are r²SCAN's with the quicker settings, over form A, which is the lowest with the final ones. These hops can be repeated without end, and each round advances the guest by 2.37 Å along [1 -1 0] on average.", "forms": {"A": {"energy, eV": 0.0, "form": "The guest is on a site of Os, 0.1 Å from its centre. Empty site: Os (2.6 Å from the guest)."}, "B": {"energy, eV": 0.06, "form": "The guest is on a site of Os, 0.1 Å from its centre. Empty site: Os (2.6 Å from the guest)."}, "C": {"energy, eV": 0.49, "form": "The guest is on a site of Os, 0.0 Å from its centre. Empty site: Os (4.7 Å from the guest)."}}, "hops": [{"from": "B", "to": "C", "in which": "an atom of Os moves 2.67 Å", "top, eV": 3.24}, {"from": "C", "to": "B", "in which": "an atom of Os moves 2.67 Å", "top, eV": 3.24}, {"from": "B", "to": "B", "in which": "an atom of Os moves 2.79 Å", "top, eV": 3.1}, {"from": "B", "to": "B", "in which": "the guest moves 2.53 Å", "top, eV": 1.58}]}, "run_times": ["r²SCAN relaxation of the perfect supercell, in our DFT code (96 atoms): 90 s on 16 vCPUs (AMD EPYC).", "r²SCAN single points at the full cutoff, on the fine mesh with a search for lower electronic states, and on the coarse mesh, in our DFT code, 3 runs (95 to 96 atoms): 1,422 to 2,406 s each on 16 vCPUs (AMD EPYC).", "single points in PBEsol, RPBE, optB86b-vdW, in our DFT code, 3 runs (95 to 96 atoms): 238 to 675 s each on 8 vCPUs (AMD EPYC, Intel Xeon).", "relaxations of a reference crystal or molecule in each functional, in our DFT code, 4 runs (1 to 2 atoms): 12 to 28 s each on 8 vCPUs (AMD EPYC, Intel Xeon).", "a search for forms and paths with the learned potential PET-OMat-S 1.0, which only proposes structures (95 atoms): 163 s on 8 vCPUs (Intel Xeon).", "a stretch of the search for the lowest path, which is many r²SCAN relaxations and elastic bands, in our DFT code, 2 runs (95 atoms): 33 to 2,913 s each on 16 vCPUs (AMD EPYC).", "r²SCAN single points at the full cutoff, on the fine mesh with a search for lower electronic states, and on the coarse mesh, in our DFT code, 7 runs (95 atoms): 963 to 1,692 s each on 32 vCPUs (AMD EPYC 9755, Intel Xeon).", "single points in PBEsol, RPBE, optB86b-vdW, in our DFT code (95 atoms): 3,540 s on 16 vCPUs (AMD EPYC 9755).", "a search for single sites' forms with the learned potential PET-OMat-S 1.0, which only proposes structures, 2 runs (95 to 96 atoms): 43 to 122 s each on 4 vCPUs (AMD EPYC).", "r²SCAN relaxations of one site, in our DFT code, 2 runs (95 to 96 atoms): 107 to 135 s each on 8 vCPUs (AMD EPYC)."]}